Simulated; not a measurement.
{"formula": "Zr3O3N2", "space_group": "Cmcm", "property": "point defect", "of": {"defect": "N vacancy"}, "method": {"name": "r²SCAN supercell at one k-point, searched from several starting structures in PBEsol, corrected for its size, and set against HSE06's band edges", "program": "VASP 6.6.1, with our DFT code for the band edges and the permittivity, and pydefect 0.10.1 for the correction", "known_error": "Seven anion vacancies' levels were 0.6 eV from measured ones on average; formation energies were 0.5 eV off for Schottky and Frenkel pairs, nearly all in halides, and a like calculation of neutral oxygen vacancies was 0.8 eV off."}, "notes": ["Charges from +3 to +1 were calculated, in a supercell of 80 atoms whose images lie 10.6 Å apart. There, at one mean-value k-point, away from Γ, VASP relaxed five defect structures with PBEsol, and then, with r²SCAN, the best at each charge that the defect held. A relaxation stops, often at its first step in the second functional, once it is predicted to gain under 4 meV more in the first or 8 meV in the second, and that gain is counted. One that runs out of steps may have up to 50 meV left. The size correction (after Kumagai and Oba) uses a static permittivity of 13 to 25 by axis.", "The remaining notes are on the crystal's structure and ground state.", "The gap in r²SCAN is typically 20 to 30% too narrow, by our tests."], "caution": "Some of these results are doubtful; see the notes after them.", "structure": {"cell": {"a": 4.048, "b": 10.643, "c": 10.646}, "sites": [["Zr", "4c", 0, 0.1909, 0.25], ["Zr", "8f", 0, 0.1434, 0.5577], ["O", "4c", 0, 0.753, 0.25], ["O", "8f", 0, 0.0436, 0.1156], ["N", "8f", 0, 0.2987, 0.0789]], "relaxed_in": "r²SCAN", "starting_structure": "a calculated one from the Materials Project"}, "values": {"host_band_gap_eV": 4.08, "stable_charges": null, "transition_levels": [{"charges": "+3/+2", "above_valence_band_eV": 1.65, "below_conduction_band_eV": 2.43}, {"charges": "+2/+1", "above_valence_band_eV": 2.19, "below_conduction_band_eV": 1.88}, {"charges": "+1/0", "above_valence_band_eV": null, "below_conduction_band_eV": null}], "formation_energy_with_fermi_level_at_valence_band_top_eV": {"+3": -3.99, "+2": -2.34, "+1": -0.15, "0": null}, "formation_energy_with_fermi_level_in_mid_gap_eV": 1.74, "growth_for_these_energies": {"favours_the_defect": "most", "chemical_potentials_from_elements_at_0_K_eV": {"N": -1.1}, "in_equilibrium_with": ["the phases into which the crystal would decompose, in its place", "solid ZrO₂ from the Materials Project", "solid Zr₂ON₂ from the Materials Project", "solid ZrN from our own calculations"]}, "opposite_growth": {"chemical_potentials_from_elements_at_0_K_eV": {"N": -1.03}, "in_equilibrium_with": ["the phases into which the crystal would decompose, in its place", "N₂ gas at 1000 K and 1 bar"], "adds_to_formation_energy_eV": 0.07}, "unpaired_electrons": {"+3": 0, "+2": 1, "+1": 0}, "capture_of_a_carrier": {"charge_before": 1, "captures": "hole", "zero_phonon_line_eV": 2.19, "relaxation_energy_eV": 0.74, "mean_phonon_energy_meV": 60, "huang_rhys_factor": 12.3, "classical_barrier_to_nonradiative_capture_eV": 0.71, "emission_peak_if_radiative_eV": 1.45, "emission_width_at_300_K_eV": 0.55}}, "ground_state": {"method": "r²SCAN", "program": "our DFT code", "energy_above_hull_meV_per_atom": 7, "magnetic_order": "none"}, "notes_on_the_results": {"notes": ["Aligned by the mean electrostatic potential, HSE06's valence-band top lies 0.53 eV below r²SCAN's, and its conduction-band bottom 0.30 eV above r²SCAN's, whose gap is 3.25 eV with the supercell's settings. Unless it is said below, a deep level stays put while those edges move, so its depth changes by that edge's shift.", "The level (+1/0) isn't settled: at a charge of 0, its electron might trap itself in so polar a crystal, and no distortion that would trap it was calculated. It isn't known whether the defect can turn negative.", "At a charge of +3, its 4 nearest Zr (at first 2.13 to 2.20 Å away) move about 0.25 Å outwards. At a charge of +2, with one unpaired electron and 60% of the atoms' spin on four Zr, its 4 nearest Zr (at first 2.13 to 2.20 Å away) move about 0.15 Å outwards. At a charge of +1, its 4 nearest Zr (at first 2.13 to 2.20 Å away) move about 0.05 Å outwards.", "These energies put the crystal 7 meV per atom above its competing phases of other formulas, which is within the functional's error, so it is taken as level with them, which narrows the chemical potentials' range or fixes them.", "At a charge of +1 the defect can capture a hole from the valence-band top, which frees 2.19 eV. The atoms then move, by 2.0 amu^½ Å in mass-weighted distance, and give 0.74 eV to phonons, so the emission peaks at 1.45 eV. Of that relaxation, 0.25 eV is the correction for the cell's size, mostly for the ions' polarisation beyond it. The motion and its forces are only those within the cell. By the forces that set off that motion, the phonons' mean energy is 60 meV, and so the Huang–Rhys factor is 12. That makes the band 0.50 eV wide at half its height in the cold, and 0.55 eV at 300 K. The two states' parabolas cross 0.71 eV up, which is the classical barrier to capture without light. Any error in HSE06's gap passes into these energies. Stiff modes rule the phonons' mean energy, so the Huang–Rhys factor is a lower bound. In our tests in GaN, this method's emission peaks were 0.15 to 0.9 eV too low.", "These further numbers aren't settled. With a calculated band mass of 0.91 free-electron masses, a hydrogen-like model would bind the electron at a charge of 0 by roughly 0.037 eV.", "A separate search, for the crystal's doping limits, found this defect lower, with a formation energy at the valence-band top of 7.23 eV at a charge of −1, 11.23 eV at −2 and 15.51 eV at −3. So which charges are stable isn't settled, nor is any level or energy that this undercuts. With the Fermi level at the valence-band top, O on N's site and a distant vacancy of O together cost 1.1 eV less, so there this vacancy may turn into such a pair.", "These numbers aren't settled, and are only for information. The charges that came out stable are +3, +2, +1 and 0. With the Fermi level at the valence-band top, the formation energy came out at 3.90 eV or less at a charge of 0. A bound isn't a run's energy, but that of the next charge with a weakly bound carrier added.", "N₂ and O₂ are taken as no richer than at 1000 K and 1 bar, and all else is at 0 K. With the Fermi level less than 1.33 eV above the valence-band top its energy is below zero, so it would form until it had pushed the Fermi level back.", "HSE06 often makes so wide a gap too narrow, by a few tenths of an eV or, in the widest, by over 2 eV, so levels may lie further from one edge or both than is given, and one just inside the true gap may be missed. The edges' error also passes into the formation energies of charged states, and of those with a shallow or localised carrier.", "Another form of this crystal is 4 meV per atom lower, so this one may be unstable to a distortion that this supercell can't hold."]}, "run_times": {"this_property": ["Our DFT code, r²SCAN single point (16 atoms, 48 k-points): 5 s on 4 vCPUs (AMD EPYC 9R45).", "Our DFT code, HSE06 single point with band energies (16 atoms, 24 k-points, bands at 2 k-points): 43 s on 16 vCPUs (Intel Xeon).", "Our DFT code, r²SCAN single point with band energies (16 atoms, 96 k-points, bands at 4 k-points): 10 s on 4 vCPUs (AMD EPYC 9R45).", "Our DFT code, r²SCAN DFPT Γ-point phonons, permittivity and Born charges with their ground state (16 atoms, 48 k-points, further k-points of its own for the field's response): 45 s on 16 vCPUs (AMD EPYC).", "pydefect, finite-size charge corrections, 10 runs: 2 to 4 s each on 4 vCPUs (Intel Xeon), summing to 25 s.", "Its runs, timed or not, include those on the perfect crystal, and any on an element, but not those behind its hull of competing phases."]}}